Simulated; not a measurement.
{"formula": "CuPdF5", "space_group": "P1", "property": "electric field gradients and quadrupole couplings", "method": {"name": "r²SCAN+U+rVV10 (U = 3 eV on Cu)", "program": "dft", "known_error": "In our tests on 74 crystals, none a known magnet or with a U, 83 quadrupole couplings lay typically 10% from the measured ones, but small ones can be far off, and in four salts with nearly degenerate d orbitals Fe's Mössbauer splittings were mostly 1.6 to 3 times too large."}, "notes": ["The gradients are for atoms at rest. Vzz is the tensor's principal value of largest size. A coupling is the size of eQVzz/h, for the isotope's tabulated quadrupole moment Q (Stone, IAEA, INDC(NDS)-0833, 2021). A site's number counts its element's sites in the structure's order.", "The gradients are those of the magnetic state, whose order, uneven filling of the orbitals or slight distortion can give a site a gradient or an asymmetry that the structure's symmetry forbids. Where it makes a site's atoms differ, the largest is given. An NQR line leaves out the hyperfine field of that order, which would split it.", "The remaining notes are on the crystal's structure and ground state.", "r²SCAN+U+rVV10 can choose the wrong magnetic order, or give one to a crystal that really has none.", "Where Cu is beyond divalent, the gap and the moments can be false: r²SCAN with a U gave both to LaCuO₃, whose films are paramagnetic metals (Wang et al., arXiv:2504.07369, 2025)."], "caution": "Some of these results are doubtful; see the notes after them.", "structure": {"cell": {"a": 5.227, "b": 5.493, "c": 6.28, "alpha": 89.38, "beta": 84.74, "gamma": 69.57}, "sites": [["Cu", "1a", 0, 0, 0], ["Cu", "1a", 0.0152, 0.0021, 0.4998], ["Pd", "1a", 0.3854, 0.3819, 0.2201], ["Pd", "1a", 0.6144, 0.6285, 0.7768], ["F", "1a", 0.0776, 0.7074, 0.3117], ["F", "1a", 0.0891, 0.1654, 0.2474], ["F", "1a", 0.2928, 0.4827, 0.928], ["F", "1a", 0.3412, 0.9664, 0.8688], ["F", "1a", 0.4851, 0.2711, 0.4989], ["F", "1a", 0.5027, 0.7441, 0.5002], ["F", "1a", 0.6572, 0.0427, 0.1304], ["F", "1a", 0.7104, 0.5262, 0.0671], ["F", "1a", 0.9144, 0.8434, 0.7455], ["F", "1a", 0.923, 0.3039, 0.6828]], "relaxed_in": "r²SCAN+U+rVV10 (U = 3 eV on Cu)", "starting_structure": "a calculated one from the Alexandria database"}, "values": {"sites": {"Cu1": {"Vzz_1e21_V_per_m2": -17.8, "asymmetry": 0.39, "Vzz_axis": "at 88° to its shortest bond (to F)", "isotope": "63Cu", "quadrupole_coupling_size_MHz": 94.8, "highest_NQR_line_MHz": 48.6}, "Cu2": {"Vzz_1e21_V_per_m2": -20.1, "asymmetry": 0.17, "Vzz_axis": "at 87° to its shortest bond (to F)", "isotope": "63Cu", "quadrupole_coupling_size_MHz": 107, "highest_NQR_line_MHz": 53.6}, "Pd1": {"Vzz_1e21_V_per_m2": null}, "Pd2": {"Vzz_1e21_V_per_m2": null}, "F1": {"Vzz_1e21_V_per_m2": 16.2, "asymmetry": 0.26}, "F2": {"Vzz_1e21_V_per_m2": -11.6, "asymmetry": 0.05}, "F3": {"Vzz_1e21_V_per_m2": 15.1, "asymmetry": 0.62}, "F4": {"Vzz_1e21_V_per_m2": 15.5, "asymmetry": 0.71}, "F5": {"Vzz_1e21_V_per_m2": 23.0, "asymmetry": 0.12}, "F6": {"Vzz_1e21_V_per_m2": 22.1, "asymmetry": 0.19}, "F7": {"Vzz_1e21_V_per_m2": 16.0, "asymmetry": 0.67}, "F8": {"Vzz_1e21_V_per_m2": 15.6, "asymmetry": 0.59}, "F9": {"Vzz_1e21_V_per_m2": -11.7, "asymmetry": 0.23}, "F10": {"Vzz_1e21_V_per_m2": 17.5, "asymmetry": 0.19}}}, "ground_state": {"method": "r²SCAN+U+rVV10", "program": "dft", "energy_above_hull_meV_per_atom": 101, "magnetic_order": "ferrimagnetic"}, "notes_on_the_results": {"notes": ["In 10²¹ V/m², Vzz comes out as −6.95 (asymmetry 0.28) at Pd1 and −6.94 (asymmetry 0.44) at Pd2. That isn't given as a value, since it's what is left of large parts that cancel, on which our codes have disagreed.", "By Löwdin's projections, Cu1's d orbitals hold 9.16 electrons, and dxy + dx²−y² − (dxz + dyz)/2 − dz² is −0.73, with z along the axis of Vzz; Cu2's d orbitals hold 9.15 electrons, and dxy + dx²−y² − (dxz + dyz)/2 − dz² is −0.76, with z along the axis of Vzz. These counts move charge from anions to cations, so they compare only between sites with like neighbours, and to about 0.03 electron. A positive imbalance makes Vzz more positive, but uneven p orbitals, which aren't counted, often outweigh it.", "The remaining notes are on the crystal's structure and ground state.", "The crystal's relaxation began in space group C2/c with 14 atoms in the primitive cell, and didn't keep that symmetry.", "Its opposed Cu and Pd moments are equal, as in an antiferromagnet, and it counts as ferrimagnetic only because no symmetry relates their sites.", "The pattern of the opposed spins is in doubt, since the order that was lowest in rougher runs seems to lack a change of structure by which the ground state gained.", "The electrons with a U may settle in several states, and this is the lowest that a search found in this cell.", "The crystal has moments on Pd, which has no U, and in our tests on such compounds the gap in r²SCAN+U+rVV10 was typically a third of HSE06's."]}, "run_times": {"this_property": ["r²SCAN+U+rVV10 single point with electric field gradients (28 atoms, 120 k-points, spin-polarised): 3.5 min on 16 vCPUs (Intel Xeon).", "r²SCAN+U+rVV10 single point (28 atoms, 120 k-points, spin-polarised): 5.0 min on 16 vCPUs (Intel Xeon).", "Together these used 2.3 vCPU-hours."]}}